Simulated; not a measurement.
{"step": "SiHCl3* → SiCl3* + H*", "face": "ScSi(010)", "about": "Part of a network of reactions for the thermal atomic layer deposition of ScSi on itself. The slab was cut from the crystal at rev-vdW-DF2's lattice (a = 3.975, b = 9.870, c = 3.658 Å), and is 7.6 Å thick, with its lowest 50% of atoms held and Sc and Si outermost. In rev-vdW-DF2 it had the lowest surface energy of 26 endings of 9 low-index faces that aren't polar, each in its smallest cell, at chemical potentials midway between those of the film's equilibria with its two neighbouring solids. In rev-vdW-DF2's tests of this slab with Cl, CO and an adatom, a finer k-mesh than the energies' moved an energy of adsorption by up to 0.01 eV (0.6%), a wider cell (where the site was the same) by 0.007 eV (0.3%), and more held layers by 0.02 eV (1.1%), where the percentages are of those energies' mean size. Its low work function can bring the program's warning of density in the vacuum, but 7.5 Å more vacuum moved the energies of HN(CH₃)₂, CH₃ and Br by at most 0.001 eV (0.1% of their binding).", "method": "Plane-wave PAW DFT in our DFT code. rev-vdW-DF2 made the structures and vibrations, from starts that learned potentials proposed, and r²SCAN+rVV10, optB88-vdW and RPBE are single points on those structures. optB88-vdW is close kin to rev-vdW-DF2, so their agreement shows little, and RPBE has no dispersion, so it binds large fragments too weakly. A star marks what is adsorbed. Each fragment is alone in its cell on a clean face, where a film that grows is crowded and rough. Energies are electronic, with no zero-point energy unless they say so. The slab is Sc32Si32, with its lowest 32 atoms held, in a cell of 1.16 nm² by 25 Å, with a dipole correction. Its k-mesh is 2×2 shifted for structures and 3×3 for energies, which are extrapolated from a Gaussian smearing of 0.2 eV. Each energy had a search for lower electronic states. rev-vdW-DF2's also tested for a magnet, and the other methods have spin only where it found one. Wavenumbers are with the slab held still, so by the reduced mass the stretch of a bond to one of its atoms is too low, by up to about half where that atom is much the lighter. Reactants and products are each at their lowest found, and apart, from runs that aren't among those timed here. For a metal complex that any cycle doses, a whole silane, H2, O2, O3 and N2O, that is only among the forms in which it lands from the gas. Free molecules and solids were relaxed in rev-vdW-DF2 too, in cells and meshes of their own, and each method has one cutoff for them and the slab. Atoms count as bonded within 1.22 times the sum of their covalent radii plus 0.1 Å, and hollows of different stacking aren't told apart.", "search": "The learned potential PET-MAD began 36 scans and 80 guesses with the bonds half made, and refined the lowest. Another learned potential climbed from 32 copies of the lowest tops. DFT tried 2 of the lowest paths, and a lower one may exist. Moves between sites and conformers are taken to be faster than the step. One calculator jumped between all these structures, which is the likely cause of any warning on its trajectory's energy.", "known_errors": ["Against 15 barriers of small molecules on Ru, Rh, Ir and NiAl, derived from measurements (three are those of functionals that match molecular beams, one of them RPBE), the mean absolute error was 0.41 eV (46% of the mean size) in rev-vdW-DF2, 0.50 (55%) in r²SCAN+rVV10, 0.35 (39%) in optB88-vdW and 0.16 (18%) in RPBE. On average rev-vdW-DF2 put the 7 from the gas 0.56 eV (77%) too low, the 5 splittings on the surface 0.29 eV (31%) too low and the 3 recombinations 0.28 eV (22%) too high. In rev-vdW-DF2, 29 differences between them of over 0.2 eV (0.87 on average) were 58% off, and 86% had the right sign. So rev-vdW-DF2 missed our pass mark (0.2 eV and 25%, with differences under 50% off and 85% right in sign). RPBE met it. Trends between faces are barely tested. No measured case had a halogen, a precursor or a large ligand, or was on Mo or a silicide.", "A random 162 steps were searched again on PET-MAD alone, about three times as hard and from another seed. In rev-vdW-DF2 its top was over 0.1 eV lower (about 14% of a typical barrier) in 24, and that much higher in 11. Only 10 of the lower ones were converged saddles that lead to the products, and those were at most 0.5 eV lower.", "As a test of the program alone, VASP made r²SCAN+rVV10 single points on the same structures for 1099 steps of smaller fragments without spin. Its barriers differed from our DFT code's by a mean 0.004 eV (0.6% of their mean size), and by at most 0.03."], "outcome": "On the lowest proposed path DFT couldn't converge this step's saddle, so the barrier is only an estimate, which may be too high or too low. The top is no stationary point: DFT relaxed it with its reacting coordinates held where PET-MAD's path was highest, and with springs on any other bond within the adsorbate that was about to part. Its distances from the slab were held too, as a first relaxation slid away from that point or was otherwise unsound. ", "in_rev-vdW-DF2": {"apart": {"SiCl3*": "Si to 1 Sc; Cl to 1 Sc; Cl to 2 Sc", "H*": "H to 2 Sc"}, "at_the_top": {"bonds_to_the_slab_Å": {"Cl1–Sc(s)": [2.57, 2.74], "Si2–Sc(s)": [2.78, 2.82], "Cl4–Sc(s)": [2.68], "Cl5–Sc(s)": [2.53]}, "own_bonds_Å": {"Cl1–Si2": 2.59, "Si2–H3": 1.59, "Si2–Cl4": 2.33, "Si2–Cl5": 2.39}, "bader_charge_e": -1.56, "bader_charges_e": {"Cl1": -0.72, "Si2": 1.17, "H3": -0.58, "Cl4": -0.73, "Cl5": -0.7}, "work_function_eV": {"clean": 2.93, "with_it": 3.97}, "d_band_centre_of_the_bonded_atoms_when_clean_eV": 1.38, "largest_move_of_a_slab_atom_Å": 0.38, "wavenumbers_cm-1": "40 61 87 121 143 148 162 174 192 231 246 273 732 852 1677", "structure_Å": "Cl1 0.00 0.00 2.20; Si2 0.72 -2.48 2.18; H3 0.31 -2.42 3.72; Cl4 2.87 -1.68 2.59; Cl5 1.41 -4.73 2.60; Sc(s) 1.03 1.07 0.11; Sc(s) -1.13 -1.57 0.27; Sc(s) 1.43 -4.21 0.13; Sc(s) 3.98 -1.56 0.15"}}, "notes": ["SiHCl3* has no energy, as it relaxed to SiHCl2* + Cl*.", "Past the top further bonds part, to give 3 Cl* + H* + Si*, so the path doesn't end at the equation's products, and any backward rate follows only from detailed balance."], "doubts": ["Some of these results are doubtful; see the notes after them."], "notes_on_the_results": {"doubts": ["On PET-MAD the molecule broke as it landed in 34 of 112 tries, so it probably also has a faster way to split than this one."]}, "run_times": ["a search for a fragment's poses with the learned potential PET-MAD (69 atoms): 738 s on 16 vCPUs (AMD EPYC).", "a search for a step's saddles with the learned potential PET-MAD (69 atoms): 2,762 s on 16 vCPUs (AMD EPYC).", "rev-vdW-DF2 search for a saddle and its ends in our DFT code, with the learned potential PET-MAD choosing the steps (69 atoms): 4,644 s on 16 vCPUs (Intel Xeon).", "rev-vdW-DF2 relaxation of a slab in our DFT code (64 atoms): 66 s on 16 vCPUs (Intel Xeon).", "rev-vdW-DF2 single point on a slab in our DFT code, with a search for lower electronic states, 3 runs (64 to 69 atoms): 26 to 364 s each on 16 vCPUs (AMD EPYC, Intel Xeon).", "r²SCAN+rVV10 single point on a slab in our DFT code, with a search for lower electronic states, 2 runs (64 to 69 atoms): 99 to 203 s each on 16 vCPUs (AMD EPYC, Intel Xeon).", "optB88-vdW single point on a slab in our DFT code, with a search for lower electronic states, 2 runs (64 to 69 atoms): 30 to 34 s each on 16 vCPUs (AMD EPYC).", "RPBE single point on a slab in our DFT code, with a search for lower electronic states, 2 runs (64 to 69 atoms): 48 to 76 s each on 16 vCPUs (Intel Xeon).", "searches for saddles and their ends with a learned potential, and not DFT (69 atoms): 31 s on one shared H100.", "rev-vdW-DF2 relaxation of a held top in our DFT code, with the learned potential PET-MAD choosing the steps (69 atoms): 117 s on 16 vCPUs (Intel Xeon).", "rev-vdW-DF2 force constants of an adsorbate by finite differences in our DFT code (69 atoms): 518 s on 16 vCPUs (Intel Xeon)."]}